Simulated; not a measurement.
{"formula": "C6H4Br2", "space_group": "P2_1/c", "property": "lattice thermal conductivity", "of": {"temperature_K": 600}, "method": {"name": "the phonons' Boltzmann equation with three-phonon, four-phonon and isotope scattering, and wave-like tunnelling between branches, on forces from r²SCAN+rVV10", "program": "The DFT code, phono3py 4.13 and FourPhonon 1.3, with our own scripts for the force constants", "known_error": "In our tests near 300 K, some in PBEsol, crystals that were too anharmonic for this method or had imaginary modes came out at 0.3 to 4 times the measured value."}, "notes": ["Wavevectors q are in the reciprocal axes of the conventional cell.", "The remaining notes are on the crystal's structure and ground state.", "In a crystal of molecules, the gap in r²SCAN+rVV10 was typically 35 to 45% narrower than by G₀W₀ in our tests."], "caution": "Some of these results are doubtful; see the notes after them.", "structure": {"cell": {"a": 3.932, "b": 5.664, "c": 14.445, "beta": 98.88}, "sites": [["C", "4e", 0.0022, 0.0695, 0.0929], ["C", "4e", 0.1514, 0.6415, 0.5717], ["C", "4e", 0.1512, 0.7131, 0.4798], ["H", "4e", 0.003, 0.1232, 0.1649], ["H", "4e", 0.2689, 0.622, 0.9638], ["Br", "4e", 0.3626, 0.6616, 0.1708]], "relaxed_in": "r²SCAN+rVV10", "starting_structure": "a measured one from the Crystallography Open Database"}, "values": {"conductivity_W_per_m_K": null}, "ground_state": {"method": "r²SCAN+rVV10", "program": "dft", "energy_above_hull_meV_per_atom": 175, "magnetic_order": "none"}, "notes_on_the_results": {"notes": ["The conductivity isn't settled, since the calculation gives its phonons a mean width of 29.0% of their frequencies, counting none as over 100%, which is too wide for the method, whose limit is 8%. That width may be the method's error, since the crystal has stiff bonds, with phonons up to 3191 cm⁻¹, and where such bonds swing, as in a molecular ion, this method can overstate four-phonon scattering. Without four-phonon scattering, whose calculated rates are unsure once they are so high, the mean width would be 3.0%. The fitted force constants give no imaginary phonon.", "Much of the heat would pass by tunnelling between modes, which this method overestimates in a crystal of weakly bound layers, chains or molecules. The solution itself came to 1.72 W/(m K), as a mean over directions. That and the figures below may be far off, and count as no values. In our tests, crystals that were too anharmonic mostly came out at 0.4 to 0.9 times their measured conductivities, but CuI at 4 times. The force constants were fitted to the forces in 70 randomly displaced supercells, with Born charges found by perturbation theory with r²SCAN.", "By direction, the solution came to 0.71 W/(m K) along a, 2.16 along b and 2.35 along c, and its principal values are 0.64, 2.16 and 2.36. The lowest lies 2° from the normal to b and c. The lowest isn't settled, since much of it is tunnelling between modes, which this method overestimates across weakly bound layers or chains. The middle principal value, 2.16, may be too high, since 96% of it is tunnelling between modes, which this method overestimates across weakly bound chains or molecules.", "The heat capacity is 2.10 MJ/(m³ K). In displacements as large as classical thermal motion's, the cubic forces are 18% of the harmonic ones. The strongest bonds set that figure, which says little of a loosely held atom. Over all the modes, most of which carry little heat, the phonons' widths are on average 29.0% of their frequencies, and would be 3.0% without four-phonon scattering. Four-phonon collisions make 51% of the scattering of those that carry the heat.", "Half of the heat is carried by phonons below 31 cm⁻¹, and nine tenths below 70, in a spectrum that reaches 3191 and whose widest gap runs from 1601 to 3178. Half is carried by free paths of over 1.5 nm, in modes that hold 1.2% of the heat capacity. Half is carried by phonons that are faster than 1.2 km/s, and half by those that live longer than 1.3 ps. These medians follow whichever modes still carry the heat, so more scattering can raise them.", "By frequency, in steps of 20 cm⁻¹ from zero, the shares of the heat are 22, 42, 19, 8, 0, 1, 2, 0 and 2%, with 4% above 180. By branch, counted from the lowest at each wavevector, the first 6 carry 17, 24, 14, 7, 10 and 4%, and the other 66 together 24%.", "These are the 8 modes with the largest shares of the heat on this mesh of 231 wavevectors, each with its number of equivalent wavevectors, its frequency, speed and lifetime, and their joint share: branch 2 at q = (1/11, 0, 0), ×2, 12 cm⁻¹, 1.6 km/s, 6.8 ps, 4.4%; branch 3 at q = (1/11, 1/7, 0), ×4, 29 cm⁻¹, 1.9 km/s, 1.9 ps, 3.3%; branch 2 at q = (0, 1/7, 0), ×2, 16 cm⁻¹, 1.8 km/s, 2.9 ps, 2.7%; branch 1 at q = (1/11, 1/7, 0), ×4, 17 cm⁻¹, 1.5 km/s, 2.5 ps, 2.6%; branch 3 at q = (0, 1/7, 0), ×2, 22 cm⁻¹, 2.4 km/s, 1.6 ps, 2.5%; branch 2 at q = (1/11, 1/7, 0), ×4, 18 cm⁻¹, 1.4 km/s, 2.3 ps, 2.1%; branch 4 at q = (0, 0, 1/3), ×2, 24 cm⁻¹, 2.5 km/s, 1.2 ps, 2.0%; branch 2 at q = (2/11, 0, −1/3), ×2, 22 cm⁻¹, 1.4 km/s, 4.2 ps, 1.6%. The modes nearest Γ also stand for the longer waves that the mesh misses, so their shares, and those of the lowest frequencies, depend on the mesh. The four-phonon rates are sampled at random, so the lifetime and share of a mode that is scattered mostly that way can be far off.", "It would be 12% higher without four-phonon scattering, the same with one isotope of each element, and the same by relaxation times, which treat every collision as resisting the flow. Tunnelling between modes gives 95% of it, or 1.6 W/(m K), which is left out of the shares of the heat above. In grains of 100 nm, whose walls scatter every phonon, it is 1.72 W/(m K), or 100% as much. That includes 1.6 W/(m K) of tunnelling, which was calculated again with the walls' scattering added to the modes' widths. Of the heat in those grains, tunnelling aside, half is carried below 31 cm⁻¹ and nine tenths below 71, and the lowest three branches carry 54%. Tunnelling isn't calculated again for the mean values without four-phonon scattering and with one isotope of each element, but is held at 1.6 W/(m K).", "By the fitted force constants, the lowest optical mode at Γ is 26 cm⁻¹, moving the atoms mostly along a, with 88% of its kinetic energy on Br and 10% on C; and the lowest mode of the waves that double the cell, at q = (0, 0, 1/2), is 12 cm⁻¹, moving the atoms mostly along a, with 73% of its kinetic energy on Br and 25% on C. Under 40 cm⁻¹ the fit can be off by tens of cm⁻¹, and can hide a weak instability. A mode can be low because its atoms are heavy, so these shares needn't show which atom is held most loosely.", "At 600 K its phonons are strongly damped. Heat then also shifts their frequencies, which is left out, and can change the value by a third or more. The widths and the four-phonon share may be too high, and the conductivity too low, since the crystal has stiff bonds, with phonons up to 3191 cm⁻¹, and where such bonds swing, as in a molecular ion, this method can overstate four-phonon scattering. Hydrogen's zero-point motion is large, and its effect on the force constants is left out. In our test, r²SCAN gave LiH 1.5 times its measured conductivity, and NaH 3 times a pressed pellet's.", "In its harmonic spectrum, by frozen waves, a mode at Γ or on the zone's boundary is too soft, beside the calculation's noise, to be sure of its frequency or that it's real."]}, "run_times": {"this_property": ["Drawing of randomly displaced supercells: 3 s on 4 vCPUs (Intel Xeon).", "r²SCAN+rVV10 single point, 74 runs: from 4 s (96 atoms, 2 k-points) to 20 s (120 atoms, 4 k-points) on 16 vCPUs, summing to 12 min.", "r²SCAN DFPT permittivity and Born charges with their ground state (24 atoms, 30 k-points, further k-points of its own for the field's response): 22 s on 16 vCPUs (Intel Xeon).", "phono3py and FourPhonon, phonon Boltzmann transport with three-phonon scattering and randomly sampled four-phonon processes, after a fit of force constants to given forces (24 atoms, 231 three-phonon q-points): 5.5 min on 16 vCPUs (AMD EPYC).", "Together these used 4.8 vCPU-hours."]}}